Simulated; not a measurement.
{"series": "Loss of I from NIₙ as a radical, in the gas", "what_changes": "the number of ligands, n", "about": "These values are gathered from the members' own records, and the series may have further members that aren't given here. A pair of members is compared in the methods that have both. The methods disagree on it if two put it in opposite orders, each by more than any stated margin, and it's otherwise too close to tell if one is within that margin. Signs are counted likewise. A percentage is null where the mean size is within the margin. Agreement between methods doesn't show that they're right.", "quantities": [{"quantity": "the reaction's enthalpy at 298 K, in kJ/mol", "methods_and_checks": ["Single points, in Gaussian bases, on PBE0-D3(BJ) structures, with shared vibrational and spin–orbit terms. CCSD(T) is in a triple-zeta basis, with MP2's correction to quadruple zeta. A member may never have been made. The check that follows covers only the members that are marked as within it. On 36 measured main-group bond enthalpies (nearly all to H, halogens or alkyls, and none of them to Ga or In), ωB97M-V is off by a mean of 10 kJ/mol (3.1%), and passes the marks that were set beforehand."], "members": [{"member": "NI3", "ωB97M-V": 89.8, "PBE0-D3(BJ)": 85.2, "r²SCAN-D4": 73.6, "ωB97M(2)": 104.5, "CCSD(T)": 100.6}, {"member": "NI2", "ωB97M-V": 114.2, "PBE0-D3(BJ)": 128.0, "r²SCAN-D4": 125.5, "ωB97M(2)": 126.6, "CCSD(T)": 124.0}, {"member": "NI", "ωB97M-V": 152.1, "PBE0-D3(BJ)": 179.1, "r²SCAN-D4": 183.7, "ωB97M(2)": 148.5, "CCSD(T)": 148.1}], "agreement": {"margin": 4.0, "all methods": {"on_each_member's_sign": {"agree": 3, "disagree": 0}, "on_each_pair's_order": {"agree": 3, "disagree": 0}}, "PBE0-D3(BJ) against ωB97M-V": {"on_each_member's_sign": {"agree": 3, "disagree": 0}, "on_each_pair's_order": {"agree": 3, "disagree": 0}, "mean_difference": 12.1, "mean_absolute_difference_as_percent_of_the_mean_size": 12.7, "mean_absolute_difference_in_changes_between_members_as_percent_of_their_mean_size": 50.7}, "r²SCAN-D4 against ωB97M-V": {"on_each_member's_sign": {"agree": 3, "disagree": 0}, "on_each_pair's_order": {"agree": 3, "disagree": 0}, "mean_difference": 8.9, "mean_absolute_difference_as_percent_of_the_mean_size": 16.6, "mean_absolute_difference_in_changes_between_members_as_percent_of_their_mean_size": 76.7}, "ωB97M(2) against ωB97M-V": {"on_each_member's_sign": {"agree": 3, "disagree": 0}, "on_each_pair's_order": {"agree": 3, "disagree": 0}, "mean_difference": 7.83, "mean_absolute_difference_as_percent_of_the_mean_size": 8.6, "mean_absolute_difference_in_changes_between_members_as_percent_of_their_mean_size": 29.4}, "CCSD(T) against ωB97M-V": {"on_each_member's_sign": {"agree": 3, "disagree": 0}, "on_each_pair's_order": {"agree": 3, "disagree": 0}, "mean_difference": 5.53, "mean_absolute_difference_as_percent_of_the_mean_size": 6.9, "mean_absolute_difference_in_changes_between_members_as_percent_of_their_mean_size": 23.8}}}, {"quantity": "the length of the bond that breaks, in Å", "methods_and_checks": ["Relaxed in PBE0-D3(BJ), in the DFT code. On 33 measured gas-phase bond lengths, PBE0-D3(BJ) is off by a mean of 0.009 Å (0.5%), and passes the marks that were set beforehand."], "members": [{"member": "NI3", "PBE0-D3(BJ)": 2.088}, {"member": "NI2", "PBE0-D3(BJ)": 2.02}, {"member": "NI", "PBE0-D3(BJ)": 1.953}]}]}